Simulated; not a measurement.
{"formula": "Tl2Cr3Se6", "space_group": "C2/m", "property": "plasma frequency and Fermi velocity", "method": {"name": "r²SCAN", "program": "The DFT code and BoltzTraP2 26.3.1", "known_error": "In our tests on 28 metals, its plasma frequencies missed the measured ones by 13% in the median and were mostly too high, most of all in the magnets Fe and FeSn, at 1.7 and 2.6 times the measured."}, "notes": ["BoltzTraP2 interpolated the bands from 227 irreducible k-points. The sums over the Fermi surface are at 300 K, without spin–orbit coupling. The plasma frequency is Drude's, unscreened. All electrons are taken to have one mean free path λ, which isn't calculated. Correlations that make electrons heavier are left out.", "These are the figures of the magnetic order that is given, and can change much with that order.", "The remaining notes are on the crystal's structure and ground state.", "Without a U, r²SCAN can turn an insulating sulfide or selenide with moments into a metal, as r²SCAN did GaV₄S₈ in our tests, though most such metals had no gap in HSE06 either.", "r²SCAN can give a metal moments that are too large, or that the real one lacks, and can choose the wrong order."], "structure": {"cell": {"a": 6.436, "b": 11.183, "c": 7.779, "beta": 106.44}, "sites": [["Tl", "4g", 0, 0.1645, 0], ["Cr", "2c", 0, 0, 0.5], ["Cr", "4h", 0, 0.3296, 0.5], ["Se", "4i", 0.2724, 0, 0.3192], ["Se", "8j", 0.2296, 0.1663, 0.6837]], "relaxed_in": "r²SCAN", "starting_structure": "a calculated one, made by putting other elements into a structure from the Materials Project or the Crystallography Open Database and relaxing it with the learned potential PET-OMat"}, "values": {"plasma_frequency_eV": 1.84, "rms_fermi_velocity_1e5_m_per_s": 3.21, "resistivity_times_mean_free_path_1e-16_ohm_m2": 55.7, "lowest_plasma_frequency_eV": 1.69, "highest_plasma_frequency_eV": 1.96, "resistivity_times_mean_free_path_along_best_axis_1e-16_ohm_m2": 49.1, "resistivity_times_mean_free_path_along_worst_axis_1e-16_ohm_m2": 71.7, "spin_polarisation_of_current_percent": 27}, "ground_state": {"method": "r²SCAN", "program": "dft", "energy_above_hull_meV_per_atom": 1, "magnetic_order": "ferromagnetic"}, "notes_on_the_results": {"notes": ["The plasma frequency is 1.96 eV at 18° from c, 1.87 along b and 1.69 at 18° from the normal to the bc plane, with a root mean square of 1.84.", "The resistivity times λ is 49.1 × 10⁻¹⁶ Ω m² along b, 51.1 at 15° from [10−1] and 71.7 at 4° from [101], with a harmonic mean of 55.7.", "The mean plasma frequency is 1.47 eV for the majority spin and 1.11 eV for the minority spin, which add in squares. In these sums the two spins have 0.26 and 0.04 states per eV and atom, with root-mean-square velocities of 2.77 and 5.11 × 10⁵ m/s. With one relaxation time, the current's spin polarisation is 27%, in favour of the majority spin."]}, "run_times": {"this_property": ["r²SCAN single point with band energies, 3 runs (11 atoms, 8×8×8 k-mesh, spin-polarised): from 68 s (bands at 227 k-points) to 84 s (bands at 88 k-points) on 16 vCPUs, summing to 3.7 min.", "BoltzTraP2, band interpolation and Boltzmann transport, 2 runs (11 atoms): 3 s (7 bands, 88 irreducible k-points) and 3 s (6 bands, 227 irreducible k-points) on 4 vCPUs (Intel Xeon).", "Together these used 59 vCPU-minutes."]}}